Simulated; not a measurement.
{"material": "amorphous Si₆₂B₃₈ oxide", "family": "silicate glasses and oxynitrides", "design": {"base": "Si", "second": "B", "second_percent": 38, "third": null, "third_percent": 0, "fourth": null, "fourth_percent": 0, "nitrogen": 0}, "nominal_atomic_percent": {"B": 13.52, "O": 64.41, "Si": 22.06}, "method": "One cell of this glass, which learned potentials quenched from the melt and DFT then relaxed. One cell's values scatter about the glass's. Springs kept the hot anions from pairing. So fast a quench leaves more disorder than a real glass has, and the composition may really crystallise or unmix. VASP then calculated the cells in r²SCAN+rVV10 at one k-point, without spin. A cell counts as relaxed if no force is over 0.15 eV/Å. A learned potential proposes how the ions follow a strain or a field, and directions in which it slides are pinned. That can leave one cell's modulus a fifth too high. The moduli are Voigt's averages, an upper bound. Neighbours are counted within 1.32 times the cation's usual distance to its three nearest anions, and their means are over the cations. The mean bond length averages each kind of bond's median. The formation energy is from the elements' crystals and molecules, whose runs had their own cutoff and k-meshes, with no correction. The electrons' responses are plain r²SCAN's. The spectrum is of independent electrons on a finer mesh, with the empty bands raised by HSE06's shift. Tauc's line is fitted where α is 30,000 to 200,000 per cm, and no gap is given where it ends well below the cells' lowest transitions. The index is at 633 nm, from ε∞ in a finite field, with that spectrum's dispersion.", "check_against_measurements": {"summary": "Against measurements on dense films and bulk glasses of oxides and oxynitrides, this method's mean error, and its root-mean-square error in a change, were: density 1% low and 5% (45 cases); Young's modulus 18% low and 21% (29 cases); index 1% high and 3% (34 cases); dielectric constant κ 3% low and 37% (76 cases); Tauc gap 13% low and 23% (31 cases, and 1 with no value). Over amorphous materials of all sorts, they were 1% high and 2% for 50 bond lengths, and 1% high and 13% for 53 coordination numbers. No formation energy or thermal conductivity was compared.", "properties": {"density": {"bar": "met", "least_change_taken_as_resolved": "12%"}, "Young's modulus": {"bar": "missed, with an error in a change of 21% (23% among films), against a bar of 11% and 64% for predicting no change", "least_change_taken_as_resolved": "26%"}, "refractive index": {"bar": "missed, with an error in a change of 4.1% among films, against a bar of 3.5% and 19% for predicting no change", "least_change_taken_as_resolved": "7%"}, "dielectric constant κ": {"bar": "missed, with an error in a change of 37% (45% among films), against a bar of 15% and 90% for predicting no change", "least_change_taken_as_resolved": "57%"}, "Tauc gap": {"bar": "missed, with an error in a change of 23%, against a bar of 9% and 39% for predicting no change", "least_change_taken_as_resolved": "26%"}, "mean bond length": {"bar": "missed, with an error in a change of 2.7% among films, against a bar of 2% and 22% for predicting no change", "least_change_taken_as_resolved": "4%"}, "mean coordination number": {"bar": "missed, with an error in a change of 13% (15% among films), against a bar of 10% and 69% for predicting no change", "least_change_taken_as_resolved": "17%"}}}, "atoms_in_the_cell": {"B": 14, "O": 65, "Si": 22}, "density_g_per_cm3": 2.173, "youngs_modulus_gpa": 50.148, "mean_coordination": 3.611, "mean_bond_length_angstrom": 1.535, "formation_energy_ev_per_atom": -2.825, "static_dielectric_constant": 3.779, "refractive_index": 1.479, "tauc_gap_ev": 8.402, "bulk_modulus_gpa": 36.006, "shear_modulus_gpa": 19.777, "electronic_dielectric_constant": 2.166, "hse06_gap_between_levels_at_gamma_ev": 7.484, "failures": [], "structure_from_the_learned_potential": {"cubic_cell_side_angstrom": 11.136, "positions_angstrom": {"B": [[8.327, 8.534, 10.451], [5.708, 4.253, 0.313], [3.862, 10.899, 4.413], [6.613, 7.331, 4.098], [3.118, 2.431, 9.0], [9.837, 4.123, 1.695], [9.377, 0.272, 1.159], [2.507, 1.457, 1.473], [7.094, 2.379, 8.317], [4.775, 9.431, 2.542], [1.114, 7.438, 0.485], [6.258, 5.178, 2.768], [0.236, 8.677, 7.258], [4.116, 2.214, 4.609]], "O": [[3.54, 3.41, 4.255], [6.184, 10.112, 6.256], [9.1, 3.451, 2.615], [1.946, 6.919, 1.441], [3.765, 9.912, 5.357], [7.923, 7.469, 4.464], [9.057, 7.531, 2.048], [3.87, 9.846, 10.7], [3.921, 8.384, 2.396], [6.033, 0.364, 0.374], [3.43, 1.04, 4.685], [1.673, 8.052, 3.753], [8.034, 2.143, 4.485], [5.894, 4.863, 1.501], [0.149, 6.009, 6.011], [0.494, 4.904, 8.258], [1.787, 0.935, 2.493], [4.528, 8.089, 7.034], [2.681, 9.884, 8.681], [5.565, 2.9, 0.164], [6.282, 1.898, 2.484], [0.973, 8.763, 6.117], [6.259, 6.494, 3.089], [10.092, 5.948, 3.736], [1.195, 4.542, 4.129], [5.363, 10.567, 8.646], [7.172, 9.201, 10.748], [9.302, 1.316, 0.264], [6.578, 4.252, 3.72], [6.474, 3.584, 8.183], [3.64, 1.223, 9.374], [9.23, 5.082, 0.934], [1.539, 8.436, 10.789], [10.525, 3.007, 9.721], [10.244, 8.52, 4.243], [3.858, 1.386, 1.477], [2.576, 4.131, 1.913], [0.395, 7.575, 8.068], [10.554, 11.126, 1.798], [9.408, 9.202, 9.936], [8.072, 2.244, 9.261], [10.052, 0.506, 9.034], [3.913, 3.521, 8.867], [10.994, 6.961, 0.356], [8.294, 10.646, 1.472], [4.442, 10.585, 3.216], [7.974, 10.275, 8.088], [3.309, 6.012, 3.504], [10.456, 9.629, 7.519], [6.709, 1.355, 7.497], [5.634, 8.088, 4.675], [3.502, 7.425, 9.36], [0.012, 3.787, 1.579], [0.733, 10.492, 4.103], [1.835, 2.147, 0.487], [1.429, 4.456, 10.589], [10.626, 1.607, 3.83], [2.539, 6.264, 7.193], [10.036, 3.769, 5.12], [5.619, 4.994, 10.315], [6.007, 9.382, 1.959], [5.448, 2.196, 4.923], [4.983, 5.712, 7.927], [1.781, 2.568, 8.735], [8.453, 7.201, 10.717]], "Si": [[6.605, 2.635, 3.887], [9.458, 6.67, 0.726], [9.472, 10.188, 8.652], [5.043, 9.031, 5.848], [6.568, 10.883, 7.621], [1.443, 3.681, 0.862], [2.749, 7.365, 2.781], [5.263, 4.415, 8.838], [0.627, 8.962, 4.559], [3.928, 10.787, 9.323], [2.665, 4.52, 3.485], [5.414, 1.635, 1.154], [6.857, 10.189, 0.855], [9.312, 7.369, 3.634], [9.493, 1.774, 9.857], [9.477, 2.712, 4.021], [0.939, 6.189, 7.404], [3.881, 6.882, 7.87], [2.84, 8.789, 9.926], [0.774, 3.716, 9.287], [10.954, 5.058, 4.775], [0.332, 0.485, 3.035]]}}, "structure_relaxed_by_dft": {"cubic_cell_side_angstrom": 11.14, "positions_angstrom": {"B": [[8.336, 8.541, 10.461], [5.703, 4.261, 0.324], [3.843, 10.894, 4.42], [6.617, 7.352, 4.087], [3.112, 2.428, 9.022], [9.839, 4.117, 1.683], [9.392, 0.274, 1.165], [2.515, 1.472, 1.465], [7.085, 2.374, 8.349], [4.774, 9.43, 2.547], [1.116, 7.431, 0.489], [6.252, 5.175, 2.781], [0.235, 8.686, 7.261], [4.102, 2.206, 4.609]], "O": [[3.527, 3.401, 4.249], [6.18, 10.125, 6.26], [9.108, 3.432, 2.606], [1.946, 6.921, 1.45], [3.761, 9.909, 5.371], [7.933, 7.504, 4.435], [9.067, 7.551, 2.028], [3.87, 9.85, 10.711], [3.938, 8.371, 2.38], [6.042, 0.361, 0.369], [3.416, 1.033, 4.689], [1.701, 8.049, 3.765], [8.033, 2.137, 4.487], [5.872, 4.857, 1.52], [0.15, 6.018, 5.998], [0.514, 4.897, 8.237], [1.785, 0.986, 2.497], [4.552, 8.084, 7.038], [2.682, 9.882, 8.682], [5.57, 2.904, 0.163], [6.279, 1.895, 2.486], [0.972, 8.781, 6.118], [6.256, 6.49, 3.105], [10.088, 5.957, 3.72], [1.191, 4.557, 4.107], [5.361, 10.56, 8.653], [7.178, 9.199, 10.771], [9.318, 1.324, 0.276], [6.58, 4.245, 3.73], [6.453, 3.572, 8.206], [3.642, 1.22, 9.391], [9.226, 5.085, 0.937], [1.541, 8.434, 10.796], [10.521, 3.019, 9.723], [10.274, 8.523, 4.226], [3.864, 1.381, 1.466], [2.578, 4.128, 1.906], [0.396, 7.575, 8.063], [10.574, 11.125, 1.798], [9.415, 9.228, 9.957], [8.059, 2.251, 9.299], [10.042, 0.519, 9.041], [3.898, 3.53, 8.92], [11.003, 6.947, 0.357], [8.304, 10.655, 1.478], [4.409, 10.576, 3.217], [7.971, 10.26, 8.104], [3.324, 6.005, 3.501], [10.46, 9.637, 7.533], [6.72, 1.345, 7.522], [5.638, 8.111, 4.667], [3.492, 7.424, 9.358], [0.012, 3.784, 1.563], [0.77, 10.491, 4.082], [1.847, 2.153, 0.466], [1.43, 4.464, 10.584], [10.621, 1.591, 3.84], [2.542, 6.285, 7.173], [10.045, 3.777, 5.102], [5.613, 5.008, 10.33], [6.021, 9.404, 1.985], [5.439, 2.184, 4.919], [4.972, 5.702, 7.933], [1.774, 2.56, 8.747], [8.469, 7.199, 10.7]], "Si": [[6.602, 2.628, 3.893], [9.462, 6.67, 0.715], [9.475, 10.199, 8.663], [5.047, 9.035, 5.852], [6.57, 10.879, 7.634], [1.445, 3.685, 0.852], [2.765, 7.36, 2.781], [5.252, 4.415, 8.857], [0.65, 8.967, 4.555], [3.927, 10.791, 9.33], [2.668, 4.518, 3.478], [5.42, 1.635, 1.147], [6.866, 10.193, 0.866], [9.324, 7.389, 3.614], [9.49, 1.786, 9.872], [9.477, 2.705, 4.02], [0.942, 6.192, 7.391], [3.885, 6.884, 7.868], [2.841, 8.792, 9.933], [0.772, 3.719, 9.284], [10.956, 5.071, 4.758], [0.344, 0.491, 3.034]]}}, "run_times": ["melt and quench on the learned potential PET-MAD-S 1.6 (with VASP's single points, to correct its pressure), 6 runs (101 to 104 atoms): 5,650 to 7,443 s each on 4 vCPUs (AMD EPYC).", "r²SCAN+rVV10 relaxation in VASP, 6 runs (101 to 104 atoms): 232 to 429 s each on 16 vCPUs (AMD EPYC, Intel Xeon).", "r²SCAN response to a field in VASP, 4 runs (101 to 104 atoms): 1,129 to 1,449 s each on 16 vCPUs (AMD EPYC).", "r²SCAN response to a field in VASP (again, by damped steps, as the Born charges had missed their sum rule), 4 runs (101 to 104 atoms): 959 to 2,070 s each on 16 vCPUs (AMD EPYC, Intel Xeon).", "r²SCAN+rVV10 force constants in VASP, 4 runs (101 to 104 atoms): 422 to 773 s each on 16 vCPUs (AMD EPYC, Intel Xeon).", "r²SCAN+rVV10 elastic constants in VASP, 6 runs (101 to 104 atoms): 752 to 1,193 s each on 16 vCPUs (AMD EPYC).", "HSE06 levels in VASP, 4 runs (101 to 104 atoms): 120 to 221 s each on 16 vCPUs (AMD EPYC, Intel Xeon).", "r²SCAN optical spectrum in VASP, 4 runs (101 to 104 atoms): 351 to 750 s each on 16 vCPUs (AMD EPYC, Intel Xeon)."]}